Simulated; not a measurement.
{"formula": "Ba3AlP3", "space_group": "P2_1/c", "property": "spin–orbit splittings at the band edges", "method": {"name": "r²SCAN with spin–orbit coupling", "program": "dft", "known_error": "In our tests on 11 semiconductors with no atom heavier than tellurium, r²SCAN's split-off energies were typically 5% under the measured ones (in Carrier and Wei, arXiv:cond-mat/0403409), while its gaps are usually too narrow, and its spin splittings have had only one test against measurement (Sakano et al., arXiv:1205.3005)."}, "notes": ["The bands, and so the gap, were made self-consistent with spin–orbit coupling, with no atom moved.", "The crystal has an inversion, which with time reversal keeps every level twofold, so no band's spins are split.", "Coordinates of k are in the reciprocal axes of the conventional cell.", "The remaining notes are on the crystal's structure and ground state.", "The gap in r²SCAN+rVV10 is typically 20 to 30% too narrow, by our tests."], "structure": {"cell": {"a": 8.82, "b": 7.769, "c": 12.578, "beta": 99.68}, "sites": [["Ba", "4e", 0.0936, 0.1737, 0.1259], ["Ba", "4e", 0.2932, 0.7321, 0.7786], ["Ba", "4e", 0.3972, 0.2334, 0.9208], ["Al", "4e", 0.1747, 0.5795, 0.038], ["P", "4e", 0.0602, 0.0712, 0.376], ["P", "4e", 0.2493, 0.6286, 0.5094], ["P", "4e", 0.3829, 0.0654, 0.6511]], "relaxed_in": "r²SCAN+rVV10", "starting_structure": "a calculated one from the Alexandria database"}, "values": {"r²SCAN_gap_without_the_coupling_eV": 1.55, "r²SCAN_gap_with_the_coupling_eV": 1.55, "valence_top_at": "near k = (0.5, 0.33, 0)", "conduction_bottom_at": "Γ", "valence_spin_splitting_meV": 0, "valence_spin_splitting_coefficient_α_eV_Å": 0, "conduction_spin_splitting_meV": 0, "conduction_spin_splitting_coefficient_α_eV_Å": 0}, "ground_state": {"method": "r²SCAN+rVV10", "program": "dft", "energy_above_hull_meV_per_atom": 0, "magnetic_order": "none"}, "notes_on_the_results": {"notes": ["Without the coupling, neither edge is a threefold level that lies clear of the other bands, so no split-off energy is given."]}, "run_times": {"this_property": ["r²SCAN single point (28 atoms, 12 k-points): 26 s on 4 vCPUs (AMD EPYC).", "r²SCAN single point (28 atoms, 48 k-points): 13 s on 16 vCPUs (AMD EPYC).", "r²SCAN single point with band energies, 3 runs (28 atoms, 12 k-points): from 18 s (bands at 46 k-points) to 32 s (bands at 55 k-points) on 16 vCPUs (AMD EPYC), summing to 70 s.", "r²SCAN+SOC single point with band energies (28 atoms, 12 k-points, with a search for the band edges over many further k-points): 40 s on 16 vCPUs (AMD EPYC).", "Together these used 35 vCPU-minutes."]}}